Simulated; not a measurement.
{"formula": "Y2Pd3Si2", "space_group": "C2/m", "property": "orbital make-up of the electronic states", "method": {"name": "r²SCAN, with Löwdin's projections of the states", "program": "our DFT code", "known_error": "In our tests on 61 crystals, our DFT code and VASP agreed within 0.05 eV on a centre and 1 point on a share nine times in ten, but another choice of orbitals often changes a share by 10 to 60% of itself, and typically moves a centre by 0.1 eV, or by 0.3 for an early metal's d and 0.7 for a metal's p."}, "notes": ["Our DFT code projects the states on free atoms' orbitals, made orthogonal by Löwdin's method, and our own script averages over energy, so counts and shares are approximate.", "A shell's centre is the mean energy of the middle 80% of its filled states, over all its element's atoms, and its marks are the means around their 10% and 90% points. Its count includes its share of the bonds, so a formally empty shell has one too.", "Energies are from the Fermi level, and states are counted down to −12 eV, or −17 for Y 4d and Si 3p. A shell may have gaps between its marks, so its centre is a mean and needn't be a level. Weight in a distant band can pull a mark far out, and the centre too.", "Densities of states are of both spins, and are converged to about 5%, except beside narrow peaks and in dips. Those at the Fermi level are averaged over about 0.1 eV, so beside a steep edge they take in its tail.", "The rest of the states lies in shells that aren't named, such as most elements' outer s, or in no orbital, as between the atoms. Most metals' empty p shells aren't projected on, so their neighbours' counts and shares take in part of that weight.", "The d shell of Y is wide enough to take in part of the neighbours' states, so its weight in the filled states and at the Fermi level can be too high."], "structure": {"cell": {"a": 10.268, "b": 3.89, "c": 6.963, "beta": 114.51}, "sites": [["Y", "4i", 0.3667, 0, 0.2318], ["Pd", "2a", 0, 0, 0], ["Pd", "4i", 0.13, 0, 0.435], ["Si", "4i", 0.3493, 0, 0.7805]], "relaxed_in": "r²SCAN", "starting_structure": "a calculated one from the Alexandria database"}, "values": {"filled_shells": {"Y 4d": {"electrons_per_atom": 2.1, "centre_eV": -2.37, "lower_mark_eV": -6.6, "upper_mark_eV": -0.3}, "Pd 4d": {"electrons_per_atom": 9.2, "centre_eV": -3.59, "lower_mark_eV": -5.2, "upper_mark_eV": -2.0}, "Si 3p": {"electrons_per_atom": 3.0, "centre_eV": -3.25, "lower_mark_eV": -5.6, "upper_mark_eV": -0.6}}, "states_at_the_fermi_level_per_eV_per_atom": 0.49, "mean_states_per_eV_per_atom_in_ranges_from_the_fermi_level": {"−1.5 to 0 eV": 0.53, "−0.3 to 0 eV": 0.5, "0 to 0.3 eV": 0.51, "0 to 1.5 eV": 0.41}, "shares_at_the_fermi_level_percent": {"Y 4d": 40, "Si 3p": 27, "Pd 4d": 17, "the rest": 15}, "states_at_the_fermi_level_per_eV_per_atom_of_its_element": {"Y 4d": 0.69, "Pd 4d": 0.2, "Si 3p": 0.46}}, "ground_state": {"method": "r²SCAN", "program": "our DFT code", "energy_above_hull_meV_per_atom": 77, "magnetic_order": "none"}, "notes_on_the_results": {"notes": ["Within 1.5 eV of the Fermi level the density of states, per eV and atom and averaged over about 0.1 eV, is highest (0.58) at the upper end of that range. Within 1.5 eV of the Fermi level it is lowest (0.31) at +0.95 eV."]}, "run_times": {"this_property": ["Our DFT code, r²SCAN single point with density of states (7 atoms, 600 k-points, 3,564-point k-mesh for the density of states): 29 s on 16 vCPUs (AMD EPYC)."]}}